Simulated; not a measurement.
{"formula": "K2Na2ThO4", "space_group": "C2/m", "property": "band gap", "method": {"name": "HSE06, without phonons or spin–orbit coupling, but for the values that name the coupling", "program": "dft", "known_error": "In our tests on 150 semiconductors to which it gave 1 to 4 eV, HSE06 missed the measured gap by 0.3 eV on average, and was up to about 1 eV too narrow in ionic ones."}, "notes": ["The change that spin–orbit coupling makes to the gap is from HSE06 made self-consistent with it.", "In our tests on 16 gaps under 4 eV, HSE06 with the coupling was 0.2 eV narrower than measured on average, and it can be 1 eV narrower in an ionic crystal."], "structure": {"cell": {"a": 12.641, "b": 3.724, "c": 8.879, "beta": 126.84}, "sites": [["K", "4i", 0.1811, 0, 0.7892], ["Na", "4i", 0.3509, 0, 0.6128], ["Th", "2a", 0, 0, 0], ["O", "4i", 0.2016, 0, 0.2881], ["O", "4i", 0.4376, 0, 0.1013]], "relaxed_in": "r²SCAN", "starting_structure": "a calculated one from the Alexandria database"}, "values": {"band_gap_eV": 3.36, "gap_type": "direct", "valence_top_at": "Γ", "conduction_bottom_at": "Γ", "least_direct_gap_eV": 3.36, "band_gap_with_spin_orbit_eV": 3.23, "gap_type_with_spin_orbit": "indirect, but nearly direct", "least_direct_gap_with_spin_orbit_eV": 3.25}, "ground_state": {"method": "r²SCAN", "program": "dft", "energy_above_hull_meV_per_atom": 11, "band_gap_eV": 2.43, "band_gap_with_spin_orbit_eV": 2.32, "magnetic_order": "none"}, "run_times": {"this_property": ["HSE06 single point with band energies (9 atoms, 72 k-points, bands at 3 k-points): 24 s on 16 vCPUs (Intel Xeon).", "HSE06 single point (9 atoms, 24 k-points): 5 s on 16 vCPUs (AMD EPYC).", "HSE06+SOC single point (9 atoms, 24 k-points): 20 s on 16 vCPUs (AMD EPYC).", "Together these used 13 vCPU-minutes."]}}